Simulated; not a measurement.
{"film": "amorphous In–Ga oxide (In:Ga = 2:1)", "defect": "a proton", "series": "Protons in whole cells of amorphous In–Ga–Zn oxides, from film to film", "method": "Plane-wave PAW DFT in our DFT code, at the one k-point (¼, ¼, ¼) and at the film's own fixed lattice. r²SCAN found the structures, with the middle of a smooth cutoff at 330 eV in the searches and then at 540 eV. HSE06, DD-PBE0 and HISS are single points at those structures, at 510 eV. DD-PBE0 has 1/ε∞ = 0.259 of exact exchange, by the film's calculated ε∞, and HISS is a double range-separated hybrid. An even number of electrons was relaxed without spin, and then tested for a lower magnetic state in r²SCAN, but not in the hybrids. \"HSE06, relaxed\" has each structure converged again in HSE06. The search alone was at the k-point (½, ½, ½). A site is named by the metals about its O in the perfect film. The proton was relaxed from three starts on every O, and from more on the lower ones, with no anneal of the film. The hydride was relaxed in holes throughout the cell, and again about the lowest. A minimum or a hop wasn't kept if its atoms that move over 0.5 Å are 20 or more, and form a chain across the cell, and so join their own images. A glass can relax for good when it's disturbed. So at low or limiting minima the defect was undone and the film relaxed, and any gain of over 0.05 eV was added back there, and at each minimum that is nearer to that film than to the first. That test can miss a gain, so a low site may still owe some of its depth to one. It can also find a gain that a form hadn't taken, which puts that form too high. H⁻ was also searched at a few single sites of the same cell, at (¼, ¼, ¼) and with its hops. The lowest of those forms count too where, after tests for a chain and for a gain, they lie clearly under the others in r²SCAN or in a hybrid's single point. At −1, H was also searched throughout the cell as a hydroxyl beside two electrons that metals trap, mostly by drawing two metals together as the O between them made way. That search was at (¼, ¼, ¼), and passed over any form whose undoing left the glass itself lower. Each such form has its own correction for images. It had no hops, so how fast it arises is unknown. Hops between those minima were then tried in rounds, the likeliest to carry the flow first, by nudged elastic bands or from guessed saddles, and each saddle was converged and relaxed down both sides. It gets the lesser of their gains, and lies no lower than either. A converged elastic band also joins its own ends, at its top, and a low one that failed to was run longer, with twice the images. A band can step over a narrow saddle or a gain, or pass through a minimum or a hop that spans the cell, and so may join its ends too low. The search paired only minima whose O lie within 3.5 Å in the perfect film, and tried at most two hops between two O. But the film can shift two O together, so a last stage also allowed pairs whose O lie further apart, and any hop that was guessed to be low. It tried those that were likely to lower the way across, in up to six rounds. The long-range barrier is the top of the lowest way that was found from a site to its own periodic image, over the cell's lowest site, without the zero-point energy. The diffusivity D is that of one defect in equilibrium on the whole periodic network, as the mean of three axes. The search aims at the lowest way in any direction, so D is often that of one channel, which repeats from cell to cell. Rates are from harmonic transition-state theory with quantum modes and no thermal expansion, times Skodje and Truhlar's tunnelling factor for a parabolic barrier. A prefactor is one saddle's rate divided by exp(−barrier/kT), so it includes the zero-point energy, which the barrier leaves out. Every method's rate has r²SCAN's prefactor, in which any other mode within 15 cm⁻¹ of zero counts as 15. The modes are the whole cell's, at the search's settings. A site's share of the time includes its vibrations' free energy, and a rate from the lowest site counts only for that site's share. Only the sites and saddles that matter most were converged at 540 eV, and have their own hybrids and modes. The rest keep the search's energies, moved as those moved on average, though a hybrid can reorder them by a few tenths of an eV. A linear fit of ours, of the hybrids' energies to interatomic distances, then picked any further minima of charge +1 that a hybrid might put under the lowest, and up to three of those were converged too. One was passed over if it lay in another relaxed film, or if its own or a neighbour's undoing showed a gain in r²SCAN, or by that fit one of over half its depth in a hybrid. No value is the fit's. It also picked saddles to converge, where their assumed heights made a hybrid's way across seem too low or too high. A step's free energy is never taken as lower than that of either end. Where unconverged minima more than halved D in that way, the weightiest were converged too. A missed hop would make D too low, and a missed deeper site too high. A real film also has rarer and deeper sites than one cell, and other defects that trap, so fewer defects should move more slowly there. A formation energy has the Fermi level at the same method's conduction edge, with the atoms at rest, counts O from ½O₂ and H from ½H₂, and has Kumagai and Oba's correction for a charge's images, as the mean over the cell's converged structures at that charge. The level is the Fermi level at which the lowest forms that were found at the two charges tie, wherever they lie in the cell. It's counted from that edge, so one in the gap is negative. D at the edge is for the Fermi level at the conduction edge, if the proton freely becomes the cell's lowest hydride or, where that was searched, its lowest hydroxyl beside two trapped electrons, which are assumed not to move. It counts H's own three modes in each. A hydride can in fact hop, which may raise it by several decades where the (+1/−1) level is in the gap, while a lower form at −1 would lower it. In, Ga and Zn count as bonded to O within 2.65, 2.35 and 2.5 Å, and to H within 2.45, 2.2 and 2.25. A bond to O is broken or made if it passes that by 0.15 Å on both sides.", "film's_making": "The film is modelled by 8 cubic, periodic and stoichiometric cells of 180 atoms, with no surface and no hydrogen of their own. A learned potential cooled each from a melt, at 10 K/ps from 1,900 to 700 K, at no pressure. r²SCAN relaxed the cells to zero pressure, though a cube keeps a shear stress of about 1 GPa, and aged them: it put a vacancy (neutral, and +2) or a proton at each O, or a hydride beside each metal atom, relaxed, undid that and relaxed again, and kept any form that was over 0.04 eV lower with no O–O or metal–metal bond. A wider search can still find lower ones. A sputtered or ALD film isn't made so, and its structure may differ.", "known_errors": "In six cells of different compositions, r²SCAN's search went on with more starts at every O and about 70% more hops, but within its limits on which minima it pairs. That moved the barrier by at most 0.04 eV (3%), and D at 300 °C by at most 0.4 of a decade. An anneal by a learned potential, of 32 ps at up to 900 K, then led to a deeper site in two, by 0.12 and 0.18 eV (9 and 15% of the barrier, and about a decade in D), or in all six, by up to 0.5, if changes that span the cell count. In 14 cells the lowest site and the two weightiest saddles were converged again in a cell eight times as large, in r²SCAN at the lower cutoff and with no new search. The heights of 27 saddles moved by 0.12 eV (root mean square; 9% of the mean barrier), and by up to 0.3, while 1 didn't converge. None of those cells was of lowered density. Some of a site's depth in a hybrid may be a gain of the film's that r²SCAN lacks. The remaining tests were of single hops in such films. At the full cutoff and with opposite finite differences, 12 hops' r²SCAN prefactors moved by 0.08 of a decade (root mean square; 20%), but the harmonic approximation itself wasn't tested. At the same structures, 31 r²SCAN barriers differed in VASP by 0.05 eV (root mean square; 6%). Against the RPA at the same structures, 36 barriers of defects with H were on average 12% lower in r²SCAN, and 7 to 8% in HSE06 and DD-PBE0, while HISS's scattered by 12%. For 24 of bare vacancies, the root mean square difference was 5% in HSE06 and DD-PBE0, 10% in r²SCAN and 14% in HISS.", "lab_check": "For H⁺ in crystalline In₂O₃, HSE06's diffusivity at 450 °C was 6 times the measured one, within our bar of 30 times, but its activation energy was 44% (0.21 eV) too high, which misses our bar of 25%. In amorphous InGaZnO₄, HSE06's diffusivity (a geometric mean of eight cells) was off from four measured ones by a factor of 12 (from the logarithms' root mean square), within the bar of 30, being about 12 times too low at 100 °C and 19 times too high at 400. Its activation energy was 54% (0.44 eV) over the slope through those four, which misses the bar of 25%, and the other methods' were 46 to 68% over. The search was widened after the first comparison, in which HSE06 had a factor of 14 and 61%. The four are from one study, by way of a later paper's figure, of films rich in H whose ratio we took to be 1:1:1, and don't lie on one line: deuterium's slope up to 200 °C is 0.89 eV, and H's from 300 °C is 1.29. In crystalline ZnO, where we set no bar as measured slopes disagree, HSE06's diffusivity at 300 °C was about 85 times two measured ones, which traps may lower. Models of films' anneals and transistors' drift that were built on like calculations have missed their tests against measurements.", "cell": {"name": "cell 8", "atoms": "In48 Ga24 O108", "side_Å": 13.11, "film's_density_g/cm³": 6.44, "defects_per_cm³": "4e+20"}, "search": "480 relaxations and 367 tried hops (7 of them in the last stage) gave 297 minima and 288 saddles that were kept. Of those, 6 sites and 9 tops were converged at 540 eV and kept, which in r²SCAN at 300 °C have 100% of the defect's time and 63% of the resistance. The main ones are given.", "lowest_sites": [{"site": "O 108 (In3)", "hydrogen": [{"nearest_O_Å": 0.979, "next_O_Å": 1.92, "between_those_O_Å": 2.85, "nearest_O's_metals": "In at 2.18 Å (6 O), In at 2.37 Å (6 O), In at 2.47 Å (6 O)", "Bader_charge_e": 0.58}], "film's_change": {"furthest_move": "O by 0.71 Å", "move_over_0.5_Å": "2 O and 1 In", "bonds_broken": "1 In–O and 1 Ga–O", "bonds_made": "1 In–O and 1 Ga–O"}, "over_the_lowest_eV": {"r²SCAN": 0.0, "HSE06": 0.0, "DD-PBE0": 0.0, "HISS": 0.0, "HSE06, relaxed": 0.0}, "share_of_the_defect's_time_in_r²SCAN": {"100 °C": "16%", "400 °C": "11%"}}, {"site": "O 108 (In3)", "hydrogen": [{"nearest_O_Å": 0.979, "next_O_Å": 1.89, "between_those_O_Å": 2.82, "nearest_O's_metals": "In at 2.19 Å (6 O), In at 2.34 Å (6 O), In at 2.49 Å (6 O)", "Bader_charge_e": 0.58}], "film's_change": {"furthest_move": "O by 0.36 Å"}, "over_the_lowest_eV": {"r²SCAN": 0.01, "HSE06": 0.01, "DD-PBE0": 0.01, "HISS": 0.02, "HSE06, relaxed": 0.01}, "share_of_the_defect's_time_in_r²SCAN": {"100 °C": "40%", "400 °C": "32%"}}, {"site": "O 79 (In2Ga)", "hydrogen": [{"nearest_O_Å": 1.024, "next_O_Å": 1.5, "between_those_O_Å": 2.49, "nearest_O's_metals": "Ga at 2.09 Å (5 O), In at 2.15 Å (6 O), In at 2.29 Å (6 O)", "Bader_charge_e": 0.63}], "film's_change": {"furthest_move": "O by 0.27 Å"}, "over_the_lowest_eV": {"r²SCAN": 0.05, "HSE06": 0.09, "DD-PBE0": 0.1, "HISS": 0.17, "HSE06, relaxed": 0.09}, "share_of_the_defect's_time_in_r²SCAN": {"100 °C": "36%", "400 °C": "30%"}}], "lowest_way_across_in_r²SCAN": {"steps": 19, "sites": "O 124 (In2Ga2), O 151 (In3Ga), O 95 (In3), O 115 (In2Ga), O 165 (InGa2), O 170 (In3Ga), O 115 (In2Ga), O 91 (In2Ga2), O 74 (In4), O 139 (In3Ga), O 107 (In3Ga), O 124 (In2Ga2)"}, "limiting_steps": [{"step": "the proton turns on its O", "top": "a saddle", "sites": ["In3Ga"], "H_moves_Å": 1.36, "film's_change": {"furthest_move": "O by 0.62 Å", "move_over_0.5_Å": "1 O", "bonds_broken": "2 In–O", "bonds_made": "1 In–O"}, "hydrogen": [{"nearest_O_Å": 0.971, "next_O_Å": 2.1, "between_those_O_Å": 2.79, "nearest_O's_metals": "Ga at 1.99 Å (5 O), In at 2.12 Å (7 O), In at 2.65 Å (7 O)", "Bader_charge_e": 0.57}], "atoms_within_3.5_Å_of_the_moving_H_xyz": "H 0.00 0.00 0.00; O 0.32 -0.90 -0.17; O -0.97 0.68 1.73; O -0.96 1.94 -0.80; Ga -2.15 0.83 0.29; Ga -0.77 -1.45 -1.74; In 1.11 0.49 2.14; In 2.20 -0.79 -1.15; O -2.28 -0.42 -1.32; O 0.42 -0.21 -2.66; Ga 0.29 1.76 -2.17; O 2.09 1.50 -1.42; O 2.92 -0.06 0.79; O 0.44 -1.76 2.54; O -1.10 -2.98 -0.40; In 0.68 -3.26 0.97; O 1.74 2.43 1.80", "imaginary_wavenumber_cm⁻¹": 212, "over_the_lowest_site_eV": {"r²SCAN": 1.32, "HSE06": 1.35, "DD-PBE0": 1.36, "HISS": 1.45, "HSE06, relaxed": 1.36}, "prefactor_from_r²SCAN's_lowest_site_THz": {"100 °C": 58.0, "200 °C": 52.0, "300 °C": 49.0, "400 °C": 47.0}, "share_of_the_network's_resistance_in_r²SCAN": {"100 °C": "23%", "400 °C": "9%"}}, {"step": "the proton turns on its O", "top": "a saddle", "sites": ["In3"], "H_moves_Å": 2.51, "film's_change": {"furthest_move": "O by 0.56 Å", "move_over_0.5_Å": "1 O", "bonds_broken": "1 Ga–O"}, "hydrogen": [{"nearest_O_Å": 0.97, "next_O_Å": 2.04, "between_those_O_Å": 2.85, "nearest_O's_metals": "In at 2.09 Å (6 O), In at 2.17 Å (6 O)", "Bader_charge_e": 0.54}], "atoms_within_3.5_Å_of_the_moving_H_xyz": "H 0.00 0.00 0.00; O 0.80 -0.12 -0.53; O -0.65 -0.21 1.92; In -0.49 1.91 0.96; In 0.24 -2.13 -0.59; O -1.76 -1.48 -0.37; O -0.55 2.27 -1.13; In 1.15 1.18 -2.24; O 1.64 1.91 1.33; O 1.40 -2.14 1.65; In -2.66 -0.84 1.45; O -2.62 1.34 1.35; Ga 3.09 0.93 0.55; Ga 0.17 -1.51 2.93; O -1.72 -0.19 -2.96", "imaginary_wavenumber_cm⁻¹": 448, "over_the_lowest_site_eV": {"r²SCAN": 1.34, "HSE06": 1.31, "DD-PBE0": 1.32, "HISS": 1.33, "HSE06, relaxed": 1.31}, "prefactor_from_r²SCAN's_lowest_site_THz": {"100 °C": 140.0, "200 °C": 120.0, "300 °C": 120.0, "400 °C": 120.0}, "share_of_the_network's_resistance_in_r²SCAN": {"100 °C": "19%", "400 °C": "7%"}}, {"step": "the proton moves to another O", "top": "a saddle", "sites": ["In3Ga", "In2Ga2"], "H_moves_Å": 2.67, "film's_change": {"furthest_move": "In by 0.97 Å", "move_over_0.5_Å": "1 In and 3 O", "bonds_broken": "4 In–O and 1 Ga–O", "bonds_made": "4 In–O"}, "hydrogen": [{"nearest_O_Å": 1.162, "next_O_Å": 1.24, "between_those_O_Å": 2.39, "nearest_O's_metals": "Ga at 1.91 Å (5 O), In at 2.11 Å (5 O), In at 2.28 Å (7 O)", "Bader_charge_e": 0.6}], "atoms_within_3.5_Å_of_the_moving_H_xyz": "H 0.00 0.00 0.00; O -0.66 -0.72 -0.63; O 0.70 0.58 0.85; Ga -1.01 1.53 1.04; In 1.32 -1.75 -0.15; O -0.39 2.35 -0.64; O 2.34 -0.22 -1.06; In 1.91 2.01 -0.27; Ga -0.65 -1.02 -2.52; In -2.57 -1.18 0.11; O 0.43 -2.32 1.67; O -2.75 0.90 0.53; In 0.76 -0.52 2.81; O -0.97 0.71 2.78; O 0.31 -2.63 -1.98; O -1.93 0.66 -2.62; O 0.73 -0.05 -3.31; In -0.30 2.01 -2.78", "imaginary_wavenumber_cm⁻¹": 544, "over_the_lowest_site_eV": {"r²SCAN": 1.44, "HSE06": 1.46, "DD-PBE0": 1.47, "HISS": 1.53, "HSE06, relaxed": 1.45}, "prefactor_from_r²SCAN's_lowest_site_THz": {"100 °C": 3800.0, "200 °C": 1800.0, "300 °C": 1100.0, "400 °C": 780.0}, "share_of_the_network's_resistance_in_r²SCAN": {"100 °C": "19%", "400 °C": "10%"}, "sets_the_barrier_in": ["r²SCAN", "HSE06", "DD-PBE0", "HSE06, relaxed"]}, {"step": "the proton moves to another O", "top": "a saddle", "sites": ["InGa2", "In4"], "H_moves_Å": 1.11, "film's_change": {"furthest_move": "In by 0.49 Å", "bonds_broken": "2 In–O"}, "hydrogen": [{"nearest_O_Å": 1.205, "next_O_Å": 1.25, "between_those_O_Å": 2.42, "nearest_O's_metals": "In at 2.18 Å (5 O), In at 2.19 Å (5 O), In at 2.24 Å (6 O)", "Bader_charge_e": 0.6}], "atoms_within_3.5_Å_of_the_moving_H_xyz": "H 0.00 0.00 0.00; O -0.66 -1.00 0.09; O 0.58 1.00 -0.48; In -0.85 -0.60 -2.04; Ga 2.35 0.49 -0.25; In -2.16 0.23 1.11; O 0.74 -0.50 2.35; O -0.88 1.76 1.69; In 0.87 -2.19 1.20; Ga 0.04 2.70 0.27; O 2.43 -1.35 -0.02; O -2.37 0.82 -1.56; O 0.75 -1.71 -2.59", "imaginary_wavenumber_cm⁻¹": 848, "over_the_lowest_site_eV": {"r²SCAN": 1.48, "HSE06": 1.46, "DD-PBE0": 1.48, "HISS": 1.58, "HSE06, relaxed": 1.46}, "prefactor_from_r²SCAN's_lowest_site_THz": {"100 °C": 240.0, "200 °C": 100.0, "300 °C": 58.0, "400 °C": 41.0}, "share_of_the_network's_resistance_in_r²SCAN": {"100 °C": "0%", "400 °C": "1%"}, "sets_the_barrier_in": ["HISS"]}], "long-range_barrier_eV": {"r²SCAN": 1.44, "HSE06": 1.46, "DD-PBE0": 1.47, "HISS": 1.58, "HSE06, relaxed": 1.45}, "its_range_across_methods": {"eV": 0.14, "percent_of_their_mean": 9}, "that_barrier_plus_the_lowest_site's_formation_energy_eV": {"r²SCAN": 0.01, "HSE06": 0.14, "DD-PBE0": 0.47, "HISS": 0.55, "HSE06, relaxed": 0.16}, "level_(+1/−1)_between_the_lowest_forms,_with_H⁻_alone_at_−1,_from_the_conduction_edge_eV": {"r²SCAN": 1.43, "HSE06": 1.24, "DD-PBE0": 0.9, "HISS": 0.8, "HSE06, relaxed": 1.2}, "that_level_with_the_lower_of_H⁻_and_a_hydroxyl_beside_two_trapped_electrons_eV": {"r²SCAN": 1.02, "HSE06": 0.89, "DD-PBE0": 0.57, "HISS": 0.65, "HSE06, relaxed": 0.86}, "methods_agree_on_that_one's_sign": true, "note_on_it": "In r²SCAN it rests on a shallow trap, whose electrons the band may take in a larger cell.", "diffusivity": {"100 °C": {"log10_of_D_in_cm²/s": {"r²SCAN": -19.4, "HSE06": -19.5, "DD-PBE0": -19.6, "HISS": -20.9, "HSE06, relaxed": -19.4}, "range_in_decades": 1.5, "log10_of_D_at_the_edge": "the same", "proton's_over_deuteron's_in_r²SCAN": 2.1}, "200 °C": {"log10_of_D_in_cm²/s": {"r²SCAN": -15.6, "HSE06": -15.6, "DD-PBE0": -15.7, "HISS": -16.6, "HSE06, relaxed": -15.6}, "range_in_decades": 1.1, "log10_of_D_at_the_edge": "the same", "proton's_over_deuteron's_in_r²SCAN": 1.9}, "300 °C": {"log10_of_D_in_cm²/s": {"r²SCAN": -13.1, "HSE06": -13.1, "DD-PBE0": -13.2, "HISS": -13.9, "HSE06, relaxed": -13.1}, "range_in_decades": 0.8, "log10_of_D_at_the_edge": "the same", "proton's_over_deuteron's_in_r²SCAN": 1.8}, "400 °C": {"log10_of_D_in_cm²/s": {"r²SCAN": -11.4, "HSE06": -11.3, "DD-PBE0": -11.4, "HISS": -11.9, "HSE06, relaxed": -11.3}, "range_in_decades": 0.6, "log10_of_D_at_the_edge": "the same", "proton's_over_deuteron's_in_r²SCAN": 1.7}}, "Arrhenius_fit_of_D": {"activation_energy_eV": {"r²SCAN": 1.33, "HSE06": 1.35, "DD-PBE0": 1.36, "HISS": 1.49, "HSE06, relaxed": 1.35}, "log10_of_D0_in_cm²/s": {"r²SCAN": -1.4, "HSE06": -1.2, "DD-PBE0": -1.2, "HISS": -0.8, "HSE06, relaxed": -1.2}}, "notes": ["The defect was undone at 63 minima of charge +1, and the film gained under 0.05 eV at each."], "run_times": ["rough r²SCAN relaxations of a search, in our DFT code, 69 runs (180 atoms): 43 to 418 s each on 4 vCPUs (AMD EPYC, Intel Xeon).", "rough r²SCAN searches for saddles, from guesses or nudged elastic bands, with their descents, in our DFT code, 122 runs (181 atoms): 307 to 4,235 s each on 4 vCPUs (AMD EPYC, Intel Xeon).", "rough r²SCAN searches for saddles, from guesses or nudged elastic bands, with their descents, in our DFT code, 7 runs (181 atoms): 87 to 895 s each on 8 vCPUs (AMD EPYC, Intel Xeon).", "r²SCAN relaxation and single point, in our DFT code, 6 runs (181 atoms): 178 to 585 s each on 8 vCPUs (AMD EPYC, Intel Xeon).", "single points in HSE06, DD-PBE0, HISS, with the search for lower states, in our DFT code, 9 runs (181 atoms): 40 to 71 s each on one H100.", "HSE06 relaxation and single point, in our DFT code, 3 runs (181 atoms): 24 to 34 s each on one H100.", "the whole cell's rough r²SCAN force constants, by finite differences, in our DFT code, 6 runs (181 atoms): 152 to 228 s each on one H100.", "single points in HSE06, DD-PBE0, HISS, with the search for lower states, in our DFT code, 6 runs (181 atoms): 770 to 1,588 s each on 16 vCPUs (AMD EPYC, Intel Xeon).", "HSE06 relaxation and single point, in our DFT code, 3 runs (181 atoms): 462 to 569 s each on 16 vCPUs (AMD EPYC, Intel Xeon).", "the whole cell's rough r²SCAN force constants, by finite differences, in our DFT code, 9 runs (181 atoms): 7,283 to 22,760 s each on 4 vCPUs (AMD EPYC, Intel Xeon).", "r²SCAN saddle search and single point, in our DFT code, 9 runs (181 atoms): 226 to 586 s each on 8 vCPUs (AMD EPYC, Intel Xeon).", "HSE06 saddle search and single point, in our DFT code, 5 runs (181 atoms): 909 to 1,431 s each on 16 vCPUs (AMD EPYC, Intel Xeon).", "HSE06 saddle search and single point, in our DFT code, 4 runs (181 atoms): 34 to 43 s each on one H100.", "the molecule H₂ in each method, in our DFT code (2 atoms): 61 s on one H200."]}